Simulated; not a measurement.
{"formula": "CoAuSe4", "space_group": "P2/m", "property": "plasma frequency and Fermi velocity", "method": {"name": "r²SCAN", "program": "The DFT code and BoltzTraP2 26.3.1", "known_error": "In our tests on 28 metals, its plasma frequencies missed the measured ones by 13% in the median and were mostly too high, most of all in the magnets Fe and FeSn, at 1.7 and 2.6 times the measured."}, "notes": ["BoltzTraP2 interpolated the bands from 1207 irreducible k-points. The sums over the Fermi surface are at 300 K, without spin–orbit coupling. The plasma frequency is Drude's, unscreened. All electrons are taken to have one mean free path λ, which isn't calculated. Correlations that make electrons heavier are left out."], "caution": "Some of these results are doubtful; see the notes after them.", "values": {"plasma_frequency_eV": 0.62, "rms_fermi_velocity_1e5_m_per_s": 2.31, "resistivity_times_mean_free_path_1e-16_ohm_m2": 315, "lowest_plasma_frequency_eV": 0.37, "highest_plasma_frequency_eV": 0.76, "resistivity_times_mean_free_path_along_best_axis_1e-16_ohm_m2": 226, "resistivity_times_mean_free_path_along_worst_axis_1e-16_ohm_m2": 795}, "structure": {"cell": {"a": 4.844, "b": 3.638, "c": 7.127, "beta": 91.76}, "sites": [["Co", "1a", 0, 0, 0], ["Au", "1f", 0, 0.5, 0.5], ["Se", "2m", 0.2069, 0, 0.3082], ["Se", "2n", 0.2902, 0.5, 0.901]], "relaxed_in": "r²SCAN", "starting_structure": "a calculated one from the Alexandria database"}, "ground_state": {"method": "r²SCAN", "program": "dft", "energy_above_hull_meV_per_atom": 0, "magnetic_order": "none"}, "notes_on_the_results": {"notes": ["The plasma frequency is 0.76 eV along b, 0.67 at 26° from a and 0.37 at 7° from [101], with a root mean square of 0.62. On their own k-mesh, these sums have 0.058 states per eV and atom at the Fermi level.", "The resistivity times λ is 226 × 10⁻¹⁶ Ω m² along b, 260 at 27° from [10−1] and 795 at 5° from [101], with a harmonic mean of 315.", "In this method it has few carriers, whose number rests on a slight overlap of the bands, so these figures are only rough.", "The remaining notes are on the crystal's structure and ground state.", "The ground state's bands, in r²SCAN, touch or overlap only slightly, and that functional can close a real gap."]}, "run_times": {"this_property": ["r²SCAN single point with band energies (6 atoms, 336 k-points, bands at 171 k-points): 39 s on 4 vCPUs (AMD EPYC).", "r²SCAN single point with band energies, 4 runs (6 atoms, 336 k-points): from 11 s (bands at 448 k-points) to 19 s (bands at 1,207 k-points) on 16 vCPUs (AMD EPYC), summing to 53 s.", "BoltzTraP2, band interpolation and Boltzmann transport, 3 runs (6 atoms, 3 bands): from 3 s (171 irreducible k-points) to 8 s (1,207 irreducible k-points) on 4 vCPUs (AMD EPYC), summing to 14 s.", "Together these used 18 vCPU-minutes."]}}